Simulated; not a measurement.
{"formula": "Sc2Ni3Si", "space_group": "P6_3/mmc", "property": "relaxed structure and formation energy", "method": {"name": "r²SCAN", "program": "dft", "known_error": "On alloys and other crystals with few anions or none in our tests, it missed measured formation enthalpies by 0.05 eV per atom and volumes by 1.5% on average. Its competing phases and elements may have used one too. Put on one zero, their energies agreed within 0.13 meV per atom in nine of ten, but about one magnetic run in fifty ended in another state."}, "notes": ["A learned potential took the relaxation's first steps, and DFT finished it. No distortion of lower symmetry was looked for, except any that an order of spins or orbitals brings, so the crystal may be unstable against one.", "The hull is built from a list of measured and predicted phases of these elements, in the same method. Most of those were relaxed by a learned potential and then loosely by DFT, which in a few left the potential's cell as it was.", "In our tests the cohesive energies of 22 transition metals missed by 0.4 eV per atom on average, and a compound carries its elements' errors in proportion.", "The states at the Fermi level are averaged over about 0.1 eV.", "The formation energy is relative to hcp Sc (ferromagnetic in r²SCAN, unlike the real metal; the moments lower it by about 40 meV per atom), ferromagnetic fcc Ni and diamond Si.", "Our list of phases has no other structure of this formula, so none was compared."], "values": {"formation_energy_eV_per_atom": -0.735, "energy_above_hull_meV_per_atom": 0, "cohesive_energy_eV_per_atom": 5.18, "band_gap_eV": 0.0, "states_at_fermi_level_per_eV_per_atom": 0.45, "unenhanced_sommerfeld_coefficient_mJ_per_K2_per_mol_of_atoms": 1.07, "density_g_per_cm3": 5.98, "volume_Å3_per_atom": 13.62, "magnetic_order": "none", "dimensions_of_bonding": 3, "is_polar": false, "nearest_neighbours_Å": {"Ni–Si": 2.4, "Sc–Ni": 2.76}, "neighbours": {"Sc": "9 Ni (3 at 2.76 and 6 at 2.88 Å), 3 Si at 2.90 Å and 4 Sc (1 at 2.92 and 3 at 3.01 Å)", "Ni": "2 Si at 2.40 Å, 4 Ni (2 at 2.47 and 2 at 2.50 Å) and 6 Sc (2 at 2.76 and 4 at 2.88 Å) [icosahedron]", "Si": "6 Ni at 2.40 Å and 6 Sc at 2.90 Å [icosahedron]"}, "shortest_distances_of_other_pairs_Å": {"Si–Si": 3.82}, "lowest_mixture_of_other_formulas": [{"formula": "ScNi2", "space_group": "Fd-3m", "share_of_atoms": 0.5, "formation_energy_eV_per_atom": -0.488, "structure_is_from": "the Materials Project"}, {"formula": "ScNiSi", "space_group": "Pnma", "share_of_atoms": 0.5, "formation_energy_eV_per_atom": -0.909, "structure_is_from": "the Materials Project"}], "energy_above_that_mixture_meV_per_atom": -37}, "structure": {"cell": {"a": 4.967, "c": 7.649}, "sites": [["Sc", "4f", "1/3", "2/3", 0.0594], ["Ni", "6h", 0.8322, 0.6644, 0.25], ["Si", "2a", 0, 0, 0]], "relaxed_in": "r²SCAN", "before_relaxation": {"source": "a calculated one from the Materials Cloud three-dimensional crystals database, as copied in the data set Massive Atomic Diversity", "space_group": "P6_3/mmc", "cell": {"a": 4.938, "c": 7.623}, "sites": [["Sc", "4f", "1/3", "2/3", 0.0597], ["Ni", "6h", 0.8317, 0.6634, 0.25], ["Si", "2a", 0, 0, 0]]}}, "notes_on_the_results": {"notes": ["The relaxed crystal is itself among the listed phases, one built by analogy with a form of Sc₂Fe₃Si.", "No lower state came from starting with parallel or opposed spins."]}, "run_times": {"relaxation_and_ground_state": ["r²SCAN single point, 10 runs (12 atoms): from 10 s (75 k-points, spin-polarised) to 44 s (245 k-points, spin-polarised, light settings) on 4 vCPUs (AMD EPYC), summing to 3.3 min.", "r²SCAN single point, 2 runs (24 atoms, 120 k-points, spin-polarised, light settings): 20 to 25 s each on 16 vCPUs (AMD EPYC).", "r²SCAN relaxation (12 atoms, 320 k-points, 6 steps): 12 s on 16 vCPUs (AMD EPYC).", "r²SCAN single point with band energies (12 atoms, 320 k-points, bands at 129 k-points): 13 s on 16 vCPUs (Intel Xeon).", "Together these used 32 vCPU-minutes."]}}